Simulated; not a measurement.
{"formula": "CrRh3Ir2", "space_group": "P2_1/m", "property": "electric field gradients and quadrupole couplings", "method": {"name": "r²SCAN", "program": "dft", "known_error": "These runs use the DFT code's usual PAW data, as the ground state did."}, "notes": ["The gradients are for atoms at rest. Vzz is the tensor's principal value of largest size. A coupling is the size of eQVzz/h, for the isotope's tabulated quadrupole moment Q (Stone, IAEA, INDC(NDS)-0833, 2021). A site's number counts its element's sites in the structure's order.", "Spin–orbit coupling is left out, which can move the gradients at and beside Ir. In our tests it moved some heavy elements' by next to nothing, and Bi's in Bi₂Se₃ by over half.", "The gradients are those of the magnetic state, whose order, uneven filling of the orbitals or slight distortion can give a site a gradient or an asymmetry that the structure's symmetry forbids. Where it makes a site's atoms differ, the largest is given. An NQR line leaves out the hyperfine field of that order, which would split it.", "The remaining notes are on the crystal's structure and ground state.", "r²SCAN puts the magnetic metals Cr, Fe and Co too low in energy beside many of their compounds, so one that has been made can seem unstable, most of all where that element is among its competing phases.", "r²SCAN can give a metal moments that are too large, or that the real one lacks, and can choose the wrong order."], "caution": "Some of these results are doubtful; see the notes after them.", "values": {"sites": {"Cr": {"Vzz_1e21_V_per_m2": 1.16, "asymmetry": 0.27, "isotope": "53Cr", "quadrupole_coupling_size_MHz": 4.2, "highest_NQR_line_MHz": 2.12}, "Rh1": {"Vzz_1e21_V_per_m2": 0.64, "asymmetry": 0.57}, "Rh2": {"Vzz_1e21_V_per_m2": -2.02, "asymmetry": 0.85}, "Rh3": {"Vzz_1e21_V_per_m2": -1.12, "asymmetry": 0.12}, "Ir1": {"Vzz_1e21_V_per_m2": 3.75, "asymmetry": 0.25, "Vzz_axis": "at 42° to its shortest bond (to Cr)", "isotope": "191Ir", "quadrupole_coupling_size_MHz": 74.0, "highest_NQR_line_MHz": 37.4}, "Ir2": {"Vzz_1e21_V_per_m2": 2.45, "asymmetry": 0.81, "Vzz_axis": "along b", "isotope": "191Ir", "quadrupole_coupling_size_MHz": 48.3, "highest_NQR_line_MHz": 26.7}}}, "structure": {"cell": {"a": 5.365, "b": 3.807, "c": 8.079, "beta": 90.19}, "sites": [["Cr", "2e", 0.1269, 0.25, 0.2466], ["Rh", "2e", 0.1253, 0.25, 0.5815], ["Rh", "2e", 0.6273, 0.25, 0.2524], ["Rh", "2e", 0.6285, 0.25, 0.9117], ["Ir", "2e", 0.1249, 0.25, 0.92], ["Ir", "2e", 0.6285, 0.25, 0.5854]], "relaxed_in": "r²SCAN", "starting_structure": "a calculated one from the Alexandria database"}, "ground_state": {"method": "r²SCAN", "program": "dft", "energy_above_hull_meV_per_atom": 39, "magnetic_order": "ferromagnetic"}, "notes_on_the_results": {"notes": ["By Löwdin's projections in the DFT code, Ir1's d orbitals hold 7.86 electrons, and dxy + dx²−y² − (dxz + dyz)/2 − dz² is −0.05, with z along the axis of Vzz; Ir2's d orbitals hold 7.86 electrons, and dxy + dx²−y² − (dxz + dyz)/2 − dz² is −0.01, with z along the axis of Vzz. These counts move charge from anions to cations, so they compare only between sites with like neighbours, and to about 0.03 electron. A positive imbalance makes Vzz more positive, but uneven p orbitals, which aren't counted, often outweigh it.", "The gradient at Ir1 and Ir2 is less sure than the known error says.", "At Cr, Rh1, Rh2 and Rh3, a coarser mesh of k-points may change the gradient by up to a quarter, or by 0.04 × 10²¹ V/m² where it is small.", "Where the asymmetry is near 1, Vzz's sign and axis say little."]}, "run_times": {"this_property": ["r²SCAN single point with electric field gradients (12 atoms, 1,120 k-points, spin-polarised): 2.6 min on 16 vCPUs (Intel Xeon).", "r²SCAN single point with electric field gradients on a coarser k-mesh as a check (12 atoms, 528 k-points, spin-polarised): 51 s on 16 vCPUs (Intel Xeon).", "r²SCAN single point (12 atoms, 560 k-points, spin-polarised): 1.9 min on 16 vCPUs (Intel Xeon).", "Together these used 86 vCPU-minutes."]}}